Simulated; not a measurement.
{"material": "Na(110) on PtSi(210) (MnP structure)", "family": "metal films on silicides and a germanide", "design": {"metal": "Na(110)", "substrate": "PtSi(210)"}, "interface": "Na(110) on PtSi(210) (MnP structure)", "metal_structure": "bcc", "model": "A clean film on a clean face, at 0 K. It is strained to a common cell with at least six of its atoms to a layer, and never to a smaller one or a multiple of that, even where the two lattices match, so it usually meets the face at many different sites. The work of adhesion is the work to part them, or twice the metal's surface energy if that is less. The contact angle follows from it by the Young–Dupré equation.", "method": "r²SCAN+rVV10 with PAW at 450 eV, in the DFT code. The learned potential PET-MAD searched for the face's reconstruction and the film's placing, and DFT relaxed the lowest that it found, with the ceramic's lower half held and the film's outer layers rigid. There is no dipole correction. Each material's crystal and surface energy, and an insulator's band edges, were calculated once beforehand, and aren't among this design's timed runs.", "check_against_measurements": {"summary": "No measurement of wetting was found for these crystals, so the values are unchecked. On insulating oxides and halides, the same method's changes were 0.73 J/m² off, against 0.84 for predicting none.", "properties": {}}, "caution": "Some of these results are doubtful; see the notes after them.", "work_of_adhesion_J_per_m2": 0.53, "work_to_part_J_per_m2": 1.71, "work_to_part_before_sides_relax_J_per_m2": 1.94, "work_to_part_by_PET_MAD_J_per_m2": 1.45, "given_back_as_sides_relax_J_per_m2": {"film": 0.17, "ceramic": 0.06}, "contact_angle_degrees": 0, "metal_surface_energy_J_per_m2": 0.26, "ceramic_surface_energy_mean_of_both_faces_J_per_m2": 1.63, "first_layer_above_highest_ceramic_atom_angstrom": 1.7, "first_layer_to_nearest_ceramic_atom": {"Na–Si": {"least_angstrom": 2.91, "mean_angstrom": 3.08, "film_atoms": 9, "film_atoms_near_the_least": 8, "near_means_within_angstrom": 0.35}, "Na–Pt": {"least_angstrom": 2.8, "mean_angstrom": 2.94, "film_atoms": 9, "film_atoms_near_the_least": 9, "near_means_within_angstrom": 0.35}}, "in_the_top_angstrom_of_a_cell_of_the_bare_face": "2 Si and 2 Pt", "area_angstrom2": 108.2, "film_principal_strains": [0.0214, -0.0601], "angle_as_laid_between_film_shortest_in_plane_bond_and_face_shortest_repeat_degrees": 17.1, "k_mesh": [3, 3, 1], "crystals": ["PtSi is indexed in Pnma, with a = 5.602 Å, b = 3.598 Å, c = 5.934 Å, as DFT relaxed it. It started from the Crystallography Open Database's entry 2106969, which PET-MAD relaxed first."], "structure_relaxed_by_PET_MAD": {"cell_angstrom": [[-9.12, 5.934, 0.0], [-9.12, -5.934, 0.0], [0.0, 0.0, 30.471]], "elements": ["Si", "Si", "Si", "Si", "Pt", "Pt", "Pt", "Pt", "Pt", "Pt", "Pt", "Pt", "Si", "Si", "Si", "Si", "Si", "Si", "Si", "Si", "Pt", "Pt", "Pt", "Pt", "Pt", "Pt", "Pt", "Pt", "Si", "Si", "Si", "Si", "Si", "Si", "Si", "Si", "Pt", "Pt", "Pt", "Pt", "Pt", "Pt", "Pt", "Pt", "Si", "Si", "Si", "Si", "Si", "Si", "Si", "Si", "Pt", "Pt", "Pt", "Pt", "Pt", "Pt", "Pt", "Pt", "Si", "Si", "Si", "Si", "Na", "Na", "Na", "Na", "Na", "Na", "Na", "Na", "Na", "Na", "Na", "Na", "Na", "Na", "Na", "Na", "Na", "Na", "Na", "Na", "Na", "Na", "Na", "Na", "Na", "Na", "Na", "Na", "Na", "Na", "Na", "Na", "Na", "Na", "Na", "Na"], "positions_angstrom": [[-10.449, -2.23, 5.5], [-10.449, 3.705, 5.5], [-15.008, -0.741, 5.501], [-5.888, -0.741, 5.501], [-12.626, -1.153, 5.881], [-3.506, -1.153, 5.881], [-8.067, 4.117, 5.883], [-8.067, -1.817, 5.883], [-4.966, 1.045, 6.846], [-14.086, 1.045, 6.846], [-9.526, -4.015, 6.846], [-9.526, 1.92, 6.846], [-2.42, 0.64, 6.981], [-11.54, 0.64, 6.981], [-6.98, 2.326, 6.982], [-6.98, -3.608, 6.982], [-8.96, 5.568, 7.447], [-8.96, -0.367, 7.447], [-13.519, -2.604, 7.444], [-4.399, -2.604, 7.444], [-15.451, -1.231, 8.015], [-6.331, -1.231, 8.015], [-10.893, -1.738, 8.015], [-10.893, 4.196, 8.015], [-7.828, 1.145, 8.986], [-7.828, -4.789, 8.986], [-3.268, 1.822, 8.986], [-12.389, 1.822, 8.986], [-5.278, 0.489, 9.333], [-14.399, 0.489, 9.333], [-9.838, -3.456, 9.333], [-9.838, 2.478, 9.333], [-7.179, 3.4, 9.797], [-7.183, -2.518, 9.813], [-11.75, -0.448, 9.802], [-2.635, -0.439, 9.777], [-9.159, -1.144, 10.134], [-9.166, 4.783, 10.136], [-13.729, -1.826, 10.147], [-4.628, -1.824, 10.132], [-10.653, -4.719, 11.149], [-10.639, 1.203, 11.152], [-6.078, 1.739, 11.158], [-15.23, 1.749, 11.163], [-8.09, 0.397, 11.741], [-17.208, 0.385, 11.731], [-12.659, -3.377, 11.768], [-12.643, 2.566, 11.693], [-14.606, -0.548, 12.037], [-5.472, -0.576, 12.074], [-10.03, -2.432, 12.022], [-10.022, 3.514, 12.071], [-12.0, -1.093, 12.294], [-2.876, -1.082, 12.22], [-7.436, 4.034, 12.269], [-7.475, -1.877, 12.331], [-4.447, 1.099, 13.455], [-13.573, 1.14, 13.376], [-9.012, 1.825, 13.425], [-8.99, -4.115, 13.412], [-2.026, 0.706, 13.608], [-11.212, 0.771, 13.641], [-6.631, 2.222, 13.643], [-6.582, -3.648, 13.7], [-13.801, 1.063, 16.243], [-9.989, -1.611, 14.83], [-9.774, 1.765, 16.206], [-8.185, -3.981, 16.263], [-6.775, -0.42, 14.983], [-13.661, -1.895, 14.615], [-3.602, -2.128, 14.747], [-12.35, -4.65, 16.204], [-17.826, -1.036, 14.722], [-15.866, 0.293, 19.157], [-12.792, -1.649, 18.755], [-11.733, 1.641, 19.208], [-9.935, -3.65, 19.18], [-8.674, -0.488, 18.867], [-7.548, 2.917, 18.755], [-5.629, -2.336, 18.77], [-4.709, 0.898, 19.255], [-1.526, -1.076, 18.669], [-13.791, 0.978, 21.994], [-10.751, -1.0, 21.994], [-9.738, 2.297, 21.994], [-7.711, -2.978, 21.994], [-6.698, 0.319, 21.994], [-14.805, -2.319, 21.994], [-3.658, -1.659, 21.994], [-11.764, -4.297, 21.994], [-17.845, -0.341, 21.994], [-15.818, 0.319, 24.971], [-12.778, -1.659, 24.971], [-11.764, 1.637, 24.971], [-9.738, -3.638, 24.971], [-8.724, -0.341, 24.971], [-7.711, 2.956, 24.971], [-5.684, -2.319, 24.971], [-4.671, 0.978, 24.971], [-1.631, -1.0, 24.971]]}, "structure_relaxed_by_DFT": {"cell_angstrom": [[-9.12, 5.934, 0.0], [-9.12, -5.934, 0.0], [0.0, 0.0, 30.471]], "elements": ["Si", "Si", "Si", "Si", "Pt", "Pt", "Pt", "Pt", "Pt", "Pt", "Pt", "Pt", "Si", "Si", "Si", "Si", "Si", "Si", "Si", "Si", "Pt", "Pt", "Pt", "Pt", "Pt", "Pt", "Pt", "Pt", "Si", "Si", "Si", "Si", "Si", "Si", "Si", "Si", "Pt", "Pt", "Pt", "Pt", "Pt", "Pt", "Pt", "Pt", "Si", "Si", "Si", "Si", "Si", "Si", "Si", "Si", "Pt", "Pt", "Pt", "Pt", "Pt", "Pt", "Pt", "Pt", "Si", "Si", "Si", "Si", "Na", "Na", "Na", "Na", "Na", "Na", "Na", "Na", "Na", "Na", "Na", "Na", "Na", "Na", "Na", "Na", "Na", "Na", "Na", "Na", "Na", "Na", "Na", "Na", "Na", "Na", "Na", "Na", "Na", "Na", "Na", "Na", "Na", "Na", "Na", "Na"], "positions_angstrom": [[-10.449, -2.23, 5.5], [-10.449, 3.705, 5.5], [-15.008, -0.741, 5.501], [-5.888, -0.741, 5.501], [-12.626, -1.153, 5.881], [-3.506, -1.153, 5.881], [-8.067, 4.117, 5.883], [-8.067, -1.817, 5.883], [-4.966, 1.045, 6.846], [-14.086, 1.045, 6.846], [-9.526, -4.015, 6.846], [-9.526, 1.92, 6.846], [-2.42, 0.64, 6.981], [-11.54, 0.64, 6.981], [-6.98, 2.326, 6.982], [-6.98, -3.608, 6.982], [-8.96, 5.568, 7.447], [-8.96, -0.367, 7.447], [-13.519, -2.604, 7.444], [-4.399, -2.604, 7.444], [-15.451, -1.231, 8.015], [-6.331, -1.231, 8.015], [-10.893, -1.738, 8.015], [-10.893, 4.196, 8.015], [-7.828, 1.145, 8.986], [-7.828, -4.789, 8.986], [-3.268, 1.822, 8.986], [-12.389, 1.822, 8.986], [-5.278, 0.489, 9.333], [-14.399, 0.489, 9.333], [-9.838, -3.456, 9.333], [-9.838, 2.478, 9.333], [-7.212, 3.407, 9.792], [-7.215, -2.513, 9.802], [-11.775, -0.453, 9.8], [-2.662, -0.447, 9.781], [-9.179, -1.15, 10.144], [-9.188, 4.773, 10.145], [-13.747, -1.815, 10.155], [-4.645, -1.818, 10.14], [-10.696, -4.702, 11.122], [-10.684, 1.22, 11.131], [-6.123, 1.729, 11.131], [-15.282, 1.736, 11.132], [-8.11, 0.376, 11.72], [-17.24, 0.372, 11.711], [-12.685, -3.361, 11.736], [-12.666, 2.59, 11.674], [-14.668, -0.565, 12.044], [-5.521, -0.598, 12.089], [-10.081, -2.411, 12.029], [-10.085, 3.534, 12.085], [-12.03, -1.066, 12.305], [-2.913, -1.044, 12.244], [-7.478, 4.008, 12.278], [-7.506, -1.91, 12.339], [-4.497, 1.124, 13.388], [-13.611, 1.148, 13.296], [-9.05, 1.812, 13.358], [-9.034, -4.118, 13.346], [-2.085, 0.775, 13.589], [-11.259, 0.813, 13.626], [-6.682, 2.18, 13.612], [-6.635, -3.711, 13.674], [-13.809, 1.028, 16.169], [-10.07, -1.605, 14.826], [-9.768, 1.777, 16.151], [-8.264, -4.037, 16.218], [-6.828, -0.462, 14.918], [-13.696, -1.919, 14.548], [-3.639, -2.173, 14.706], [-12.497, -4.673, 16.187], [-17.905, -1.016, 14.656], [-15.878, 0.322, 19.136], [-12.791, -1.656, 18.719], [-11.73, 1.609, 19.163], [-9.944, -3.675, 19.162], [-8.682, -0.491, 18.843], [-7.536, 2.929, 18.73], [-5.62, -2.332, 18.67], [-4.682, 0.893, 19.27], [-1.546, -1.09, 18.6], [-13.795, 0.974, 21.98], [-10.755, -1.004, 21.98], [-9.742, 2.293, 21.98], [-7.715, -2.982, 21.98], [-6.701, 0.315, 21.98], [-14.808, -2.323, 21.98], [-3.661, -1.663, 21.98], [-11.768, -4.301, 21.98], [-17.848, -0.344, 21.98], [-15.822, 0.315, 24.956], [-12.782, -1.663, 24.956], [-11.768, 1.634, 24.956], [-9.742, -3.641, 24.956], [-8.728, -0.344, 24.956], [-7.715, 2.952, 24.956], [-5.688, -2.323, 24.956], [-4.675, 0.974, 24.956], [-1.635, -1.004, 24.956]]}, "work_of_adhesion_is_capped": "The calculated work to part is larger than the metal's own work of cohesion, so the work of adhesion is the latter. The work to part is the interface's, and a margin of under about 0.1 J/m² doesn't settle which would break first.", "notes_on_the_results": {"warnings": ["The first layer's atoms have moved sideways against one another by 0.7 Å in rms, so that layer has turned or rearranged under the rest of the film, and the results are for that structure. In PET-MAD this placing takes 1.45 J/m² to part, against a median of 1.43 for all 16.", "In every placing that PET-MAD tried, some atom left its layer, so this interface is not abrupt."]}, "run_times": ["search of a film's placings with PET-MAD (100 atoms): 67 s on 16 vCPUs (AMD EPYC).", "r²SCAN+rVV10 relaxation of a slab, 5 runs (36 to 100 atoms): 41 to 898 s each on 16 vCPUs (AMD EPYC, Intel Xeon)."]}